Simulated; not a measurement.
{"formula": "PuICl", "space_group": "P3m1", "property": "one free layer's structure and bands, and the energy to peel it off the crystal", "method": {"name": "r²SCAN+rVV10", "program": "dft", "known_error": "Layers with moments or a Hubbard U are all but untested against measurement, and in our tests of r²SCAN+rVV10 on others its exfoliation energies lay within the wide scatter of measurements for three crystals and 35% under the one measurement for a fourth, and of gapless layers only graphene has been compared, whose work function it put 0.3 eV too low."}, "notes": ["The layer is polar, so its work functions are for its lower face and then its upper one, by the heights in its structure.", "The layer's values leave out spin–orbit coupling.", "The free layer keeps the order of spins that it has within the crystal, and no other was tried.", "Without a Hubbard U, r²SCAN can turn an insulating oxide or halide with moments into a metal, so the real layer may have a gap.", "With f moments and little or no gap, the free layer can settle with other f orbitals filled than the crystal has, which isn't checked directly, and which probably made an exfoliation energy about 75% too large in one test.", "The shortest contact between the crystal's layers is I–Cl.", "The layer was relaxed with about 14 Å of vacuum between its images, keeping its symmetry, and wasn't tested for distortions or unstable vibrations. Its cell is converged to about 0.3% by its stress, with any steps made between relaxations in fixed cells.", "The space group and the ground state are the bulk crystal's, as are the sizes of the errors in the later notes, though their warnings about the method hold for the layer too.", "The remaining notes are on the crystal's structure and ground state.", "A partly filled 5f shell has several states in r²SCAN, and a calculation can end in one that is up to 0.1 eV per atom above the lowest, with another gap and another ranking of the magnetic orders. In our tests, r²SCAN's volumes for metals with moments on plutonium ran from 6% too small to 10% too large. In our tests, r²SCAN put plutonium's dihalides, Pu₂Cl₅ and Pu₂Br₅ 50 to 150 meV per atom below mixtures of the metal and the trihalide. That is doubtful, since a study of the phase diagram of Pu and PuCl₃ found no lower chloride (Los Alamos report LADC-5728).", "The ground state's moments on plutonium are the spins alone, without the orbital moments that spin–orbit coupling brings. The real moments on plutonium, and their order, may be quite different, and in many such metals they vanish.", "DFT can miss strong correlation in the 5f bands of plutonium, so the real states at the Fermi level may be quite different.", "Without a U, r²SCAN+rVV10 can turn an insulating oxide or halide with moments into a metal.", "r²SCAN+rVV10 can give a metal moments that are too large, or that the real one lacks, and can choose the wrong order."], "caution": "The crystal's structure or ground state is in some doubt; see the notes after the results.", "structure": {"free_layer": {"layer_group_in_its_standard_setting": "p3m1", "cell": {"a": 4.093, "b": 4.093, "gamma": 120.0}, "columns": ["element", "x", "y", "height_Å", "moment_within_its_sphere_μB"], "atoms": [["Pu", 0.0, 0.0, -0.254, 5.23], ["I", 0.6667, 0.3333, 1.827, -0.04], ["Cl", 0.3333, 0.6667, -1.827, 0.0]], "relaxed_in": "r²SCAN+rVV10"}, "bulk_crystal": {"cell": {"a": 4.114, "c": 6.712}, "sites": [["Pu", "1a", 0, 0, 0], ["I", "1b", "1/3", "2/3", 0.3081], ["Cl", "1c", "2/3", "1/3", 0.7699]], "relaxed_in": "r²SCAN+rVV10", "starting_structure": "a calculated one from the Alexandria database"}}, "values": {"exfoliation_energy_meV_per_Å2": 13.9, "exfoliation_energy_meV_per_atom": 68, "layer_band_gap_eV": 0.0, "layer_gap_of_one_spin_eV": 3.8, "layer_work_function_eV": [3.82, 3.85], "layer_step_in_vacuum_level_eV": 0.03, "layer_magnetic_order": "ferromagnetic", "layer_net_moment_μB_per_formula_unit": 6.0, "layer_thickness_between_outermost_nuclei_Å": 3.65, "layer_strain_when_freed_percent": -0.5, "layer_spacing_in_the_crystal_Å": 6.71, "shortest_contact_between_layers_Å": 3.91}, "ground_state": {"method": "r²SCAN+rVV10", "program": "dft", "energy_above_hull_meV_per_atom": 86, "magnetic_order": "ferromagnetic", "kind_of_order_is_decided_in_this_method": false}, "notes_on_the_results": {"notes": ["The layer is a half-metal, whose Fermi level lies in the gap of one spin.", "The remaining notes are on the crystal's structure and ground state.", "The magnetic order is undecided, since the lowest states are too close to rank with confidence."]}, "run_times": {"this_property": ["r²SCAN+rVV10 single point, 4 runs (3 atoms, 1,960 k-points, spin-polarised): 36 s to 14 min each on 16 vCPUs (Intel Xeon), summing to 18 min.", "r²SCAN+rVV10 single point, 2 runs (3 atoms, 196 k-points, spin-polarised, cell with vacuum): 53 to 56 s each on 4 vCPUs (Intel Xeon).", "r²SCAN+rVV10 relaxation in a fixed cell, 3 runs (3 atoms, 196 k-points, spin-polarised, cell with vacuum, 4 steps): 32 to 58 s each on 16 vCPUs (Intel Xeon), summing to 2.3 min.", "r²SCAN+rVV10 single point with band energies (3 atoms, 196 k-points, bands at 115 k-points, spin-polarised, cell with vacuum): 59 s on 16 vCPUs (Intel Xeon).", "r²SCAN+rVV10 single point with band energies (3 atoms, 196 k-points, bands at 28 k-points, spin-polarised, cell with vacuum): 2.9 min on 4 vCPUs (Intel Xeon).", "Together these used 6.1 vCPU-hours."]}}